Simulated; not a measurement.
{"formula": "La5In3", "space_group": "I4/mcm", "property": "plasma frequency and Fermi velocity", "method": {"name": "r²SCAN", "program": "The DFT code and BoltzTraP2 26.3.1", "known_error": "In our tests on 28 metals, its plasma frequencies missed the measured ones by 13% in the median and were mostly too high, most of all in the magnets Fe and FeSn, at 1.7 and 2.6 times the measured."}, "notes": ["BoltzTraP2 interpolated the bands from 692 irreducible k-points. The sums over the Fermi surface are at 300 K, without spin–orbit coupling. The plasma frequency is Drude's, unscreened. All electrons are taken to have one mean free path λ, which isn't calculated. Correlations that make electrons heavier are left out.", "These are the figures of the magnetic order that is given, and can change much with that order.", "The remaining notes are on the crystal's structure and ground state.", "r²SCAN can give a metal moments that are too large, or that the real one lacks, and can choose the wrong order."], "caution": "The crystal's structure or ground state is in some doubt; see the notes after the results.", "values": {"plasma_frequency_eV": 1.95, "rms_fermi_velocity_1e5_m_per_s": 2.46, "resistivity_times_mean_free_path_1e-16_ohm_m2": 36.1, "lowest_plasma_frequency_eV": 1.49, "highest_plasma_frequency_eV": 2.64, "resistivity_times_mean_free_path_along_best_axis_1e-16_ohm_m2": 22.9, "resistivity_times_mean_free_path_along_worst_axis_1e-16_ohm_m2": 51.0, "spin_polarisation_of_current_percent": 13}, "structure": {"cell": {"a": 12.976, "c": 6.306}, "sites": [["La", "4b", 0, 0.5, 0.25], ["La", "16k", 0.0869, 0.2195, 0], ["In", "4a", 0, 0, 0.25], ["In", "8h", 0.1601, 0.6601, 0]], "relaxed_in": "r²SCAN", "starting_structure": "a calculated one, made by putting other elements into a structure from the Materials Project or the Crystallography Open Database and relaxing it with the learned potential PET-OMat"}, "ground_state": {"method": "r²SCAN", "program": "dft", "energy_above_hull_meV_per_atom": 0, "magnetic_order": "ferromagnetic"}, "notes_on_the_results": {"notes": ["The plasma frequency is 1.49 eV in the ab plane and 2.64 along c, with a root mean square of 1.95.", "The resistivity times λ is 51.0 × 10⁻¹⁶ Ω m² in the ab plane and 22.9 along c, with a harmonic mean of 36.1.", "The mean plasma frequency is 1.46 eV for the majority spin and 1.28 eV for the minority spin, which add in squares. In these sums the two spins have 0.50 and 0.30 states per eV and atom, with root-mean-square velocities of 2.33 and 2.65 × 10⁵ m/s. With one relaxation time, the current's spin polarisation is 13%, in favour of the majority spin.", "The remaining notes are on the crystal's structure and ground state.", "Learned potentials relaxed some other structures of this formula and put them higher, and DFT didn't calculate them, so one may still be lower."]}, "run_times": {"this_property": ["r²SCAN single point with band energies, 10 runs (16 atoms, 160 k-points, spin-polarised): from 42 s (bands at 26 k-points) to 3.1 min (bands at 320 k-points) on 16 vCPUs (AMD EPYC), summing to 20 min.", "BoltzTraP2, band interpolation and Boltzmann transport, 5 runs (16 atoms): from 4 s (24 bands, 48 irreducible k-points) to 11 s (25 bands, 692 irreducible k-points) on 4 vCPUs (Intel Xeon), summing to 36 s.", "Together these used 5.3 vCPU-hours."]}}